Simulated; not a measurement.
{"formula": "LaNiSi2", "space_group": "Cmcm", "property": "electric field gradients and quadrupole couplings", "method": {"name": "r²SCAN", "program": "our DFT code", "known_error": "In our tests on 74 crystals, 83 quadrupole couplings of various elements lay typically 10% from the measured ones, and within 25% four times in five, though small ones can be far off."}, "notes": ["The gradients are for atoms at rest. Vzz is the tensor's principal value of largest size. A coupling is the size of eQVzz/h, for the isotope's tabulated quadrupole moment Q (Stone, IAEA, INDC(NDS)-0833, 2021). A site's number counts its element's sites in the structure's order.", "The gradient at Ni is less sure than the known error says. In our repeats of gradients over 0.3 × 10²¹ V/m² that passed our other checks, our DFT code's and VASP's sizes differed by over a quarter at 17 of 48 sites of Ni and 12 of 44 of Ir, against 4% of all others."], "caution": "Some of these results are doubtful; see the notes after them.", "structure": {"cell": {"a": 4.229, "b": 16.628, "c": 4.095}, "sites": [["La", "4c", 0, 0.108, 0.25], ["Ni", "4c", 0, 0.3178, 0.25], ["Si", "4c", 0, 0.4591, 0.25], ["Si", "4c", 0, 0.75, 0.25]], "relaxed_in": "r²SCAN", "starting_structure": "a calculated one from the Materials Project"}, "values": {"sites": {"La": {"Vzz_1e21_V_per_m2": 4.3, "asymmetry": 0.92, "Vzz_axis": "along b (towards a neighbouring Ni)", "isotope": "139La", "quadrupole_coupling_size_MHz": 21.4, "highest_NQR_line_MHz": 4.17}, "Ni": {"Vzz_1e21_V_per_m2": 1.6, "asymmetry": 0.33, "isotope": "61Ni", "quadrupole_coupling_size_MHz": 6.28, "highest_NQR_line_MHz": 3.2}, "Si1": {"Vzz_1e21_V_per_m2": 2.84, "asymmetry": 0.31}, "Si2": {"Vzz_1e21_V_per_m2": -4.12, "asymmetry": 0.43}}}, "ground_state": {"method": "r²SCAN", "program": "our DFT code", "energy_above_hull_meV_per_atom": 0, "magnetic_order": "none"}, "notes_on_the_results": {"notes": ["At Ni, Si1 and Si2, a coarser mesh of k-points may change the gradient by up to a quarter, or by 0.04 × 10²¹ V/m² where it is small.", "Where the asymmetry is near 1, Vzz's sign and axis say little."]}, "run_times": {"this_property": ["Our DFT code, r²SCAN single point with electric field gradients, 2 runs (8 atoms): 6 s (1,296 k-points) and 28 s (2,816 k-points) on 16 vCPUs (AMD EPYC)."]}}